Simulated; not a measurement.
{"formula": "HfPd9Cu2", "space_group": "P4/mmm", "property": "relaxed structure and formation energy", "method": {"name": "r²SCAN", "program": "dft", "known_error": "On alloys and other crystals with few anions or none in our tests, it missed measured formation enthalpies by 0.05 eV per atom and volumes by 1.5% on average. Its competing phases and elements may have used any of our builds. Put on one zero, their energies agreed within 0.13 meV per atom in nine of ten, but about one magnetic run in fifty ended in another state."}, "notes": ["A learned potential took the relaxation's first steps, and DFT finished it. No distortion of lower symmetry was looked for, except any that an order of spins or orbitals brings, so the crystal may be unstable against one.", "The values with spin–orbit coupling rest on a further run, with no atom moved. All the others leave it out.", "The hull is built from a list of measured and predicted phases of these elements, in the same method. Most of those were relaxed by a learned potential and then loosely by DFT, which in a few left the potential's cell as it was.", "In our tests the cohesive energies of 22 transition metals missed by 0.4 eV per atom on average, and a compound carries its elements' errors in proportion.", "The states at the Fermi level are averaged over about 0.1 eV.", "A label such as Pd1 counts that element's sites, in the structure's order.", "The formation energy is relative to hcp Hf, fcc Pd (ferromagnetic in r²SCAN, unlike the real metal; the moments lower that metal by about 10 meV per Pd atom) and fcc Cu.", "Our list of phases has no other structure of this formula, so none was compared."], "structure": {"cell": {"a": 3.925, "c": 11.496}, "sites": [["Hf", "1a", 0, 0, 0], ["Pd", "1c", 0.5, 0.5, 0], ["Pd", "2e", 0, 0.5, 0.5], ["Pd", "2h", 0.5, 0.5, 0.3363], ["Pd", "4i", 0, 0.5, 0.1723], ["Cu", "2g", 0, 0, 0.3405]], "relaxed_in": "r²SCAN", "before_relaxation": {"source": "a calculated one from the Alexandria database", "space_group": "P4/mmm", "cell": {"a": 3.953, "c": 11.708}, "sites": [["Hf", "1a", 0, 0, 0], ["Pd", "1c", 0.5, 0.5, 0], ["Pd", "2e", 0, 0.5, 0.5], ["Pd", "2h", 0.5, 0.5, 0.3358], ["Pd", "4i", 0, 0.5, 0.1711], ["Cu", "2g", 0, 0, 0.3399]]}}, "values": {"formation_energy_eV_per_atom": -0.336, "energy_above_hull_meV_per_atom": 38, "cohesive_energy_eV_per_atom": 4.59, "band_gap_eV": 0.0, "states_at_fermi_level_per_eV_per_atom": 0.79, "unenhanced_sommerfeld_coefficient_mJ_per_K2_per_mol_of_atoms": 1.87, "density_g_per_cm3": 11.85, "volume_Å3_per_atom": 14.76, "magnetic_order": "none", "formation_energy_with_spin_orbit_eV_per_atom": -0.335, "band_gap_with_spin_orbit_eV": 0.0, "states_at_fermi_level_with_spin_orbit_per_eV_per_atom": 0.78, "dimensions_of_bonding": 3, "is_polar": false, "nearest_neighbours_Å": {"Pd–Cu": 2.69, "Pd–Pd": 2.72, "Hf–Pd": 2.78}, "neighbours": {"Hf": "12 Pd (4 at 2.78 and 8 at 2.79 Å) [cuboctahedron]", "Pd1": "4 Hf at 2.78 Å and 8 Pd at 2.79 Å [cuboctahedron]", "Pd2": "4 Cu at 2.69 Å and 8 Pd (4 at 2.72 and 4 at 2.78 Å) [cuboctahedron]", "Pd3": "8 Pd at 2.72 Å and 4 Cu at 2.78 Å [cuboctahedron]", "Pd4": "8 Pd (2 at 2.72, 4 at 2.78 and 2 at 2.79 Å), 2 Cu at 2.75 Å and 2 Hf at 2.79 Å [cuboctahedron]", "Cu": "12 Pd (4 at 2.69, 4 at 2.75 and 4 at 2.78 Å) [cuboctahedron]"}, "shortest_distances_of_other_pairs_Å": {"Cu–Cu": 3.67, "Hf–Cu": 3.91, "Hf–Hf": 3.92}, "lowest_mixture_of_other_formulas": [{"formula": "HfPd8", "space_group": "I4/mmm", "share_of_atoms": 0.5, "formation_energy_eV_per_atom": -0.453, "structure_is_from": "Alexandria"}, {"formula": "PdCu", "space_group": "Pm-3m", "share_of_atoms": 0.333, "formation_energy_eV_per_atom": -0.124, "structure_is_from": "the Materials Project"}, {"formula": "HfPd5", "space_group": "Cmmm", "share_of_atoms": 0.167, "formation_energy_eV_per_atom": -0.64, "structure_is_from": "the Materials Project"}], "energy_above_that_mixture_meV_per_atom": 38}, "notes_on_the_results": {"notes": ["No lower state came from starting with parallel or opposed spins."]}, "run_times": {"relaxation_and_ground_state": ["The learned potential PET-MAD, first guess at the structure, which DFT may not use (12 atoms): 13 s on 4 vCPUs (AMD EPYC).", "r²SCAN single point, 9 runs (12 atoms): from 11 s (196 k-points, light settings) to 39 s (243 k-points, spin-polarised, light settings) on 4 vCPUs, summing to 3.0 min.", "r²SCAN single point, 4 runs (spin-polarised, light settings): from 11 s (12 atoms, 243 k-points) to 24 s (24 atoms, 100 k-points) on 16 vCPUs, summing to 71 s.", "r²SCAN relaxation (12 atoms, 200 k-points, 5 steps): 9 s on 16 vCPUs (AMD EPYC).", "r²SCAN single point with band energies (12 atoms, 256 k-points, bands at 126 k-points): 10 s on 16 vCPUs (AMD EPYC).", "r²SCAN single point with density of states (12 atoms, 128 k-points, 1,024-point k-mesh for the density of states): 33 s on 4 vCPUs (Intel Xeon).", "r²SCAN+SOC single point with density of states (12 atoms, 128 k-points, 1,024-point k-mesh for the density of states): 34 s on 16 vCPUs (AMD EPYC).", "Together these used 48 vCPU-minutes."]}}